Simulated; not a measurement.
{"material": "amorphous Si₆₂Al₃₈ oxynitride with 50% N", "nominal_atomic_percent": {"Al": 15.52, "N": 29.58, "O": 29.58, "Si": 25.33}, "how_its_cells_were_made": "The learned potential PET-MAD-S 1.6 cooled 6 melts of about 99 atoms (starting temperature 3700 to 4200 K) at 81 to 93 K/ps, with its pressure corrected to DFT's, to 45% of their starting temperature, and then to 300 K in a few ps. VASP, in r²SCAN+rVV10 without spin, then relaxed each glass's atoms and volume at 0 K. Springs kept the hot anions from pairing. So fast a quench leaves more disorder than a real glass has, and the composition may really crystallise or unmix.", "cell": "Number 2 of 6. One cell's values scatter about the glass's.", "atoms_in_the_cell": {"Al": 15, "N": 29, "O": 29, "Si": 25}, "structure": {"method": "A learned potential's quench, last relaxed in r²SCAN+rVV10 by our DFT code.", "cubic_cell_side_angstrom": 10.246, "positions_angstrom": {"Al": [[2.81, 6.87, 6.65], [9.81, 0.01, 1.34], [1.77, 1.16, 1.55], [0.11, 6.47, 1.61], [8.69, 5.01, 9.91], [5.29, 2.37, 6.05], [4.72, 0.79, 3.59], [5.2, 4.18, 3.23], [2.69, 4.06, 7.59], [4.78, 9.08, 7.11], [9.11, 6.38, 4.62], [8.0, 6.83, 7.67], [2.41, 9.89, 5.7], [9.88, 2.95, 3.72], [1.18, 3.98, 0.1]], "N": [[10.23, 1.68, 2.06], [0.71, 7.4, 0.09], [6.25, 2.74, 7.61], [0.82, 8.99, 5.16], [8.23, 9.36, 1.1], [8.7, 3.72, 2.63], [1.06, 3.7, 6.64], [0.97, 9.3, 2.13], [9.15, 2.26, 5.25], [2.85, 2.63, 8.86], [3.91, 5.42, 7.09], [9.67, 3.53, 10.17], [2.04, 0.42, 7.33], [7.35, 0.38, 8.89], [2.52, 2.85, 1.2], [1.02, 0.11, 10.12], [2.59, 7.72, 3.25], [3.58, 4.9, 3.0], [9.81, 9.36, 7.85], [1.14, 5.03, 1.63], [5.21, 1.84, 10.23], [9.77, 1.6, 7.92], [2.13, 5.95, 5.11], [3.26, 8.59, 0.72], [6.28, 4.77, 1.85], [4.9, 6.55, 4.64], [6.96, 4.89, 9.37], [1.25, 7.32, 7.48], [4.78, 0.62, 7.67]], "O": [[5.77, 9.17, 0.17], [9.91, 4.87, 4.79], [9.02, 7.32, 6.18], [6.1, 0.36, 2.29], [3.4, 8.49, 6.14], [6.71, 5.59, 6.83], [6.97, 8.29, 3.43], [3.25, 0.39, 2.37], [3.59, 0.69, 4.92], [6.24, 1.41, 4.82], [8.62, 3.99, 7.35], [10.08, 7.21, 3.3], [5.46, 4.01, 5.08], [3.6, 2.7, 6.51], [4.35, 4.39, 10.22], [5.22, 6.72, 0.36], [7.67, 5.9, 3.84], [7.45, 7.97, 8.83], [6.01, 8.61, 5.91], [5.14, 2.45, 2.66], [8.65, 5.98, 1.24], [1.62, 5.12, 9.0], [9.38, 6.12, 8.67], [4.69, 9.04, 3.47], [8.28, 0.25, 3.61], [4.38, 8.05, 8.46], [1.45, 3.46, 3.86], [7.63, 2.01, 1.03], [7.9, 0.17, 6.27]], "Si": [[8.6, 0.35, 7.71], [3.8, 2.87, 10.22], [7.09, 4.15, 7.84], [4.61, 8.09, 10.03], [1.55, 8.78, 0.51], [1.02, 8.35, 3.59], [5.96, 1.39, 8.66], [7.92, 1.11, 4.97], [5.72, 5.19, 0.3], [7.4, 9.59, 2.56], [3.4, 8.96, 2.39], [0.71, 0.39, 8.37], [0.76, 6.54, 8.86], [7.81, 5.11, 2.45], [3.28, 6.28, 3.93], [6.09, 1.81, 1.43], [2.22, 4.11, 2.43], [3.28, 1.5, 7.63], [7.29, 9.2, 9.87], [9.77, 2.9, 6.8], [1.2, 4.57, 5.21], [5.17, 5.43, 5.98], [0.14, 8.32, 6.63], [5.68, 8.06, 4.44], [9.09, 2.76, 1.3]]}}, "density": {"method": "The volume that VASP's r²SCAN+rVV10 gave after the learned potential's quench.", "known_error": "It was 4% from the measured density (root mean square) in 45 oxide glasses and dense films.", "g_per_cm3": 3.05}, "thermal_conductivity": {"method": "Calculated by the harmonic theory of Allen and Feldman, in r²SCAN+rVV10 without spin, by our plane-wave PAW DFT code. That relaxed the cell's atoms again at its volume, to 0.003 eV/Å, and found its force constants by perturbation theory, at 500 eV and Γ. They were interpolated to 4×4×4 wavevectors, with the long-ranged forces of the Born charges. A mode's diffusivity sums its couplings to the others by the heat flux, and we gave that sum's delta function a Gaussian's standard deviation of 1.7 meV, which is four spacings of the lower half of the modes. The modes have Bose–Einstein statistics, and the structure is frozen at every temperature. Anharmonicity, the long free paths of sound waves, any electrons' heat and a film's interfaces are left out.", "known_error": "It usually reads low, and it failed its check on films. For about 55 bulk oxide glasses at room temperature, it gave a median 0.8 of the measured value, and 0.65 to 1.1 for eight in ten. About a quarter of those were measured as diffusivities, which we multiplied by our own heat capacities. For 19 oxide and nitride films the median was 0.8 too, but that range was 0.5 to 1.6, and it predicted the changes between one laboratory's films no better than assuming none. In–Zn and In–Ga–Zn oxides read 0.45 to 0.75, and no oxide of Hf or Zr could be checked. Other temperatures are nearly unchecked, and the cold values can be much lower still, as Si₃N₄'s was at 100 K.", "cautions": ["Some of these results are doubtful; see the notes after them."], "at_300_k_w_per_m_k": 1.38, "along_x_y_and_z_at_300_k_w_per_m_k": [1.37, 1.3, 1.45], "by_temperature_w_per_m_k": {"100 K": 0.516, "150 K": 0.827, "200 K": 1.07, "250 K": 1.24, "300 K": 1.38, "400 K": 1.55, "500 K": 1.66, "600 K": 1.73}, "notes_on_the_results": {"cautions": ["In this cell, halving or doubling the Gaussian changes the value at 100 K by 11%."]}}, "dielectric_response": {"method": "Perturbation theory in r²SCAN+rVV10 by our DFT code, on a shifted 2×2×2 mesh, with the ions' part from the harmonic modes at Γ. One soft mode can dominate that part in a cell.", "known_error": "These weren't themselves checked against measurements. In 356 oxide cells both constants were a median 2% above those of a method in VASP, whose static constant erred by about 25% against measured oxides. That one was 1.6 to 1.8 times too high for five of nine films with much La or Zr, and only 0.4 to 0.6 of the four highest measured constants, those of Nb₂O₅, SrTa₂O₆, LaLuO₃ and a bismuth borate.", "electronic_dielectric_constant": 3.38, "static_dielectric_constant": 8.81, "mean_born_charges_e": {"Al": 2.86, "N": -2.29, "O": -1.96, "Si": 3.22}}, "run_times": ["r²SCAN+rVV10 relaxation, perturbation theory with a field and Allen–Feldman sums in our DFT code (98 atoms): 331 s on 16 vCPUs (AMD EPYC)."]}